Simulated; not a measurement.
{"formula": "BaSnTe3", "space_group": "C2/m", "property": "orbital make-up of the electronic states", "method": {"name": "r²SCAN+rVV10, with Löwdin's projections of the states", "program": "our DFT code", "known_error": "In our tests on 61 crystals, our DFT code and VASP agreed within 0.05 eV on a centre and 1 point on a share nine times in ten, but another choice of orbitals often changes a share by 10 to 60% of itself, and typically moves a centre by 0.1 eV, or by 0.3 for an early metal's d and 0.7 for a metal's p."}, "notes": ["Our DFT code projects the states on free atoms' orbitals, made orthogonal by Löwdin's method, and our own script averages over energy, so counts and shares are approximate.", "A shell's centre is the mean energy of the middle 80% of its filled states, over all its element's atoms, and its marks are the means around their 10% and 90% points. Its count includes its share of the bonds, so a formally empty shell has one too.", "Energies are from the valence-band top, and states are counted down to −17 eV. A shell may have gaps between its marks, so its centre is a mean and needn't be a level. Weight in a distant band can pull a mark far out, and the centre too.", "The shares of the highest filled and the lowest empty state are means over any states that are degenerate with them. Those within 0.3 eV can differ, since a flatter band nearby can outweigh that state.", "The rest of the states lies in shells that aren't named, such as most elements' outer s, or in no orbital, as between the atoms. Most metals' empty p shells aren't projected on, so their neighbours' counts and shares take in part of that weight.", "The empty d shell of Ba is projected on for the shares, and not for the counts.", "The d shell of Ba is wide enough to take in part of the neighbours' states, so its weight in the filled states can be too high.", "These states are calculated without spin–orbit coupling, which would split Ba 5p, Sn 5p and Te 5p.", "The remaining notes are on the crystal's structure and ground state.", "Without spin–orbit coupling, a narrow gap in r²SCAN+rVV10 of a compound of Sb, Te, Hg or Tl can be too wide as well as too narrow."], "structure": {"cell": {"a": 13.956, "b": 10.715, "c": 5.178, "beta": 90.73}, "sites": [["Ba", "4i", 0.2132, 0, 0.7853], ["Sn", "4g", 0, 0.3204, 0], ["Te", "4i", 0.3934, 0, 0.2721], ["Te", "8j", 0.1427, 0.2099, 0.2839]], "relaxed_in": "r²SCAN+rVV10", "starting_structure": "a calculated one from the Alexandria database"}, "values": {"filled_shells": {"Ba 5p": {"electrons_per_atom": 6.0, "centre_eV": -13.24, "lower_mark_eV": -13.3, "upper_mark_eV": -12.8}, "Sn 5s": {"electrons_per_atom": 1.4, "centre_eV": -7.79, "lower_mark_eV": -11.8, "upper_mark_eV": -5.1}, "Sn 5p": {"electrons_per_atom": 2.2, "centre_eV": null, "lower_mark_eV": null, "upper_mark_eV": -1.7}, "Te 5s": {"electrons_per_atom": 1.8, "centre_eV": -10.44, "lower_mark_eV": -11.7, "upper_mark_eV": -7.1}, "Te 5p": {"electrons_per_atom": 4.7, "centre_eV": -1.8, "lower_mark_eV": -4.3, "upper_mark_eV": -0.4}}, "shares_within_0.3_eV_of_the_valence_band_top_percent": {"Te 5p": 91, "Ba 5d": 4, "Sn 5p": 1, "Te 5s": 1, "the rest": 2}, "shares_within_0.3_eV_of_the_conduction_band_bottom_percent": {"Te 5p": 51, "Sn 5s": 24, "Ba 5d": 13, "Te 5s": 6, "Sn 5p": 2, "the rest": 4}, "shares_of_the_highest_filled_state_percent": {"Te 5p": 94, "Ba 5d": 2, "Sn 5p": 1, "the rest": 2}, "shares_of_the_lowest_empty_state_percent": {"Te 5p": 42, "Sn 5s": 29, "Ba 5d": 14, "Te 5s": 9, "Sn 5p": 1, "the rest": 6}}, "ground_state": {"method": "r²SCAN+rVV10", "program": "our DFT code", "energy_above_hull_meV_per_atom": 97, "magnetic_order": "none"}, "notes_on_the_results": {"notes": ["Part of Sn 5p lies far down, among the s bands, which pull its lower mark down to −10.7 eV, and can pull its centre too, which comes out at −4.28 eV, so neither is given as a value.", "The highest energy at which Ba 5p holds most of the states is −13.13 eV, and the next band begins 0.90 eV above that."]}, "run_times": {"this_property": ["Our DFT code, r²SCAN+rVV10 single point with density of states, 2 runs (10 atoms, 96 k-points, 539-point k-mesh for the density of states): 39 to 46 s each on 16 vCPUs (AMD EPYC).", "Of these, the runs added for the analysis of the shells (methods run: r²SCAN+rVV10) used 12 vCPU-minutes.", "Of these, the runs added for the analysis of the band edges (methods run: r²SCAN+rVV10) used 10 vCPU-minutes.", "A calculation may also rest on runs that weren't added for it."]}}